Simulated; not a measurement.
{"material": "amorphous In₉₅Si₅ oxide", "nominal_atomic_percent": {"In": 37.62, "O": 60.4, "Si": 1.98}, "how_its_cells_were_made": "The learned potential PET-MAD-S 1.6 cooled 6 melts of about 101 atoms (starting temperature 3200 to 3300 K) at 70 to 210 K/ps, with its pressure corrected to DFT's, to 45% of their starting temperature, and then to 300 K in a few ps. VASP, in r²SCAN+rVV10 without spin, then relaxed each glass's atoms and volume at 0 K. Springs kept the hot anions from pairing. So fast a quench leaves more disorder than a real glass has, and the composition may really crystallise or unmix.", "cell": "Number 5 of 6. One cell's values scatter about the glass's.", "atoms_in_the_cell": {"In": 38, "O": 61, "Si": 2}, "structure": {"method": "A learned potential's quench, last relaxed in r²SCAN+rVV10 by our DFT code.", "cubic_cell_side_angstrom": 11.14, "positions_angstrom": {"In": [[1.18, 7.52, 2.87], [0.41, 7.53, 6.49], [4.1, 1.71, 7.36], [7.74, 1.79, 7.26], [2.74, 1.39, 10.89], [8.09, 9.51, 10.85], [3.85, 4.39, 10.38], [1.18, 4.37, 1.03], [4.0, 6.22, 2.46], [3.88, 4.74, 5.32], [10.13, 0.23, 9.17], [3.72, 6.91, 8.19], [8.48, 9.94, 6.1], [5.61, 9.94, 8.63], [6.68, 8.19, 2.66], [2.34, 9.49, 9.17], [2.96, 10.14, 6.18], [9.39, 4.2, 9.45], [0.97, 4.6, 4.37], [0.2, 1.76, 6.49], [1.5, 3.9, 8.25], [8.74, 7.72, 8.39], [6.34, 4.86, 7.52], [9.39, 1.79, 0.71], [5.57, 10.82, 4.51], [6.16, 2.24, 10.07], [6.04, 0.11, 1.38], [9.59, 10.16, 2.52], [6.05, 7.74, 5.74], [9.32, 4.93, 6.34], [8.17, 1.98, 4.08], [0.56, 1.81, 2.88], [0.83, 10.16, 0.55], [9.35, 5.13, 1.8], [6.91, 5.26, 3.88], [6.68, 5.96, 10.89], [5.7, 2.98, 2.06], [4.25, 8.84, 0.59]], "O": [[1.93, 3.33, 10.37], [5.06, 3.46, 6.57], [11.03, 8.84, 1.85], [1.03, 10.97, 3.4], [4.63, 9.23, 5.55], [2.22, 8.32, 7.33], [7.37, 0.53, 5.57], [5.52, 6.9, 3.85], [10.93, 6.91, 8.44], [10.48, 3.36, 1.52], [4.58, 1.6, 0.84], [7.95, 7.53, 10.31], [2.57, 6.04, 4.05], [5.53, 7.17, 1.05], [0.02, 5.47, 10.59], [8.38, 4.76, 0.01], [8.04, 6.51, 2.59], [7.2, 9.15, 4.54], [6.3, 1.26, 3.21], [9.63, 8.35, 6.63], [1.01, 1.1, 0.94], [10.61, 3.75, 7.7], [8.39, 5.63, 8.15], [7.75, 3.67, 2.83], [7.35, 5.86, 5.8], [3.03, 5.32, 0.86], [0.15, 5.74, 2.5], [10.98, 2.72, 4.72], [2.14, 5.82, 9.07], [4.18, 2.48, 9.38], [5.13, 9.77, 2.48], [2.92, 7.97, 1.93], [0.89, 10.87, 9.59], [5.22, 5.62, 9.24], [2.92, 10.36, 11.13], [1.02, 8.64, 4.71], [9.51, 1.1, 2.74], [4.77, 6.24, 6.59], [7.77, 9.72, 1.75], [1.93, 1.98, 7.61], [0.96, 10.84, 6.07], [4.96, 4.37, 3.45], [10.8, 5.93, 5.38], [7.31, 1.56, 0.5], [2.07, 4.52, 6.29], [6.86, 8.7, 7.46], [6.2, 0.83, 8.34], [6.0, 10.04, 10.73], [5.71, 4.07, 0.26], [1.26, 8.01, 10.37], [8.23, 3.22, 5.78], [9.62, 0.75, 7.17], [4.21, 8.42, 9.49], [9.78, 10.79, 0.27], [9.97, 10.21, 4.58], [3.99, 0.75, 5.48], [7.34, 3.31, 8.67], [8.75, 9.86, 8.92], [9.68, 2.14, 9.85], [1.87, 3.41, 2.85], [3.7, 10.77, 8.1]], "Si": [[0.77, 6.62, 9.71], [0.45, 10.18, 4.66]]}}, "density": {"method": "The volume that VASP's r²SCAN+rVV10 gave after the learned potential's quench.", "known_error": "It was 4% from the measured density (root mean square) in 45 oxide glasses and dense films.", "g_per_cm3": 6.48}, "thermal_conductivity": {"method": "Calculated by the harmonic theory of Allen and Feldman, in r²SCAN+rVV10 without spin, by our plane-wave PAW DFT code. That relaxed the cell's atoms again at its volume, to 0.003 eV/Å, and found its force constants by perturbation theory, at 500 eV and Γ. They were interpolated to 4×4×4 wavevectors, with the long-ranged forces of the Born charges. A mode's diffusivity sums its couplings to the others by the heat flux, and we gave that sum's delta function a Gaussian's standard deviation of 0.99 meV, which is four spacings of the lower half of the modes. The modes have Bose–Einstein statistics, and the structure is frozen at every temperature. Anharmonicity, the long free paths of sound waves, any electrons' heat and a film's interfaces are left out.", "known_error": "It usually reads low, and it failed its check on films. For about 55 bulk oxide glasses at room temperature, it gave a median 0.8 of the measured value, and 0.65 to 1.1 for eight in ten. About a quarter of those were measured as diffusivities, which we multiplied by our own heat capacities. For 19 oxide and nitride films the median was 0.8 too, but that range was 0.5 to 1.6, and it predicted the changes between one laboratory's films no better than assuming none. In–Zn and In–Ga–Zn oxides read 0.45 to 0.75, and no oxide of Hf or Zr could be checked. Other temperatures are nearly unchecked, and the cold values can be much lower still, as Si₃N₄'s was at 100 K.", "at_300_k_w_per_m_k": 0.733, "along_x_y_and_z_at_300_k_w_per_m_k": [0.692, 0.747, 0.761], "by_temperature_w_per_m_k": {"100 K": 0.43, "150 K": 0.553, "200 K": 0.637, "250 K": 0.694, "300 K": 0.733, "400 K": 0.78, "500 K": 0.805, "600 K": 0.82}}, "dielectric_response": {"method": "Perturbation theory in r²SCAN+rVV10 by our DFT code, on a shifted 2×2×2 mesh, with the ions' part from the harmonic modes at Γ. One soft mode can dominate that part in a cell.", "known_error": "These weren't themselves checked against measurements. In 356 oxide cells both constants were a median 2% above those of a method in VASP, whose static constant erred by about 25% against measured oxides. That one was 1.6 to 1.8 times too high for five of nine films with much La or Zr, and only 0.4 to 0.6 of the four highest measured constants, those of Nb₂O₅, SrTa₂O₆, LaLuO₃ and a bismuth borate.", "electronic_dielectric_constant": 4.27, "static_dielectric_constant": 14.7, "mean_born_charges_e": {"In": 3.22, "O": -2.11, "Si": 3.18}}, "notes_on_the_results": {"remarks": ["1 of the 6 melts showed Bragg peaks at first, and ended amorphous only when cooled again, faster."]}, "run_times": ["r²SCAN+rVV10 relaxation, perturbation theory with a field and Allen–Feldman sums in our DFT code (101 atoms): 772 s on 16 vCPUs (AMD EPYC)."]}